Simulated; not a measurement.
{"material": "amorphous Zn₀.₆Ho₀.₄O₁.₂ on monolayer MoSe₂", "family": "amorphous insulators on monolayer channels", "design": {"channel": "MoSe2", "host": "Zn", "guest": "Ho", "share": 0.4, "nitrogen": 0}, "what": "one cell of amorphous Zn₀.₆Ho₀.₄O₁.₂", "formula": "Ho22Zn33O66", "method": "Quenched from the melt with the learned potential PET-MAD, which also gave the vibrations, and relaxed with its cell in r²SCAN (our DFT code). The gap with vibrations is from one snapshot, so its difference from the gap at rest is noisy. A gap is at Γ. It passes over one filled level for every 20 anions, and up to as many empty ones that are spread over fewer than ten atoms. The optical permittivity is from r²SCAN in VASP.", "check_against_measurements": {"summary": "This method failed its check, against 20 barriers for holes by photoemission on MoS₂ and WS₂ of one or more layers. A change of insulator was 1.31 eV off (root mean square), where 0.5 was allowed and predicting no change gives 1.28. The values were 1.0 eV off, and the worst, one each of TiO₂ and ZnO, 2.5 eV. Three changes of channel on silica were 0.95 eV off, against 0.57. Six conduction edges by internal photoemission were from 0.4 eV too low to 1.4 eV too high. These figures are from before hydrogen was tethered to the anions in the melt. The channel's gap, which the barrier for electrons subtracts, is unchecked, as are the density, the permittivity and the bonds.", "properties": {}}, "known_limit": "Where our DFT code holds a lanthanide's 4f shell in the core, it uses pslibrary's PAW files with an added f projector. That projector was set by agreement with VASP, so a repeat in VASP isn't wholly independent.", "caveats": ["The learned potential treated Ho as Y. DFT has Ho with its 4f shell in the core, so the edges leave out any 4f levels.", "By our own rule, a cell is partly crystallised if its cations' strongest Bragg peak is over half a perfect crystal's. Glassy ones have 0.15 to 0.4 of it, and some lie between.", "The hybrid's gaps of these glasses can miss those of real films by about 2 eV either way. Silica's is 9.9 eV against a measured 8.9 (Afanas'ev and Stesmans, 2000)."], "quench_ps": 14.4, "partly_crystallised": false, "density_g_cm3": 6.981, "optical_permittivity_zz": 3.875, "gap_ev": {"r2scan": 2.449, "hse06": 3.601, "dielectric_dependent_pbe0": 4.407, "dielectric_dependent_pbe0_with_vibrations": 4.255}, "cations": {"Ho": {"anions_around": 6.182, "median_bond_angstrom": 2.274}, "Zn": {"anions_around": 4.0, "median_bond_angstrom": 1.986}}, "largest_force_left_ev_angstrom": 0.24, "structure_from_learned_potential": {"lattice_angstrom": [[11.959, 0.0, 0.0], [0.0, 11.959, 0.0], [0.0, 0.0, 11.959]], "sites_fractional": [["O", 0.0723, 0.483, 0.5602], ["Zn", 0.4706, 0.2434, 0.0383], ["O", 0.9, 0.3768, 0.0665], ["O", 0.2578, 0.9165, 0.5965], ["Ho", 0.2272, 0.8051, 0.7419], ["O", 0.1898, 0.1655, 0.6317], ["Ho", 0.4418, 0.8349, 0.2108], ["O", 0.5341, 0.1119, 0.9668], ["Ho", 0.4938, 0.3887, 0.8344], ["O", 0.5955, 0.3508, 0.0087], ["O", 0.1942, 0.4474, 0.7611], ["O", 0.8637, 0.0339, 0.3601], ["Zn", 0.7497, 0.1262, 0.2991], ["O", 0.7292, 0.0046, 0.0321], ["Ho", 0.4261, 0.9884, 0.8806], ["O", 0.9477, 0.9616, 0.5748], ["Ho", 0.7325, 0.8263, 0.9864], ["Ho", 0.4652, 0.7215, 0.9354], ["Ho", 0.9167, 0.8685, 0.4031], ["Ho", 0.2648, 0.5055, 0.5973], ["Zn", 0.0501, 0.9308, 0.1519], ["Zn", 0.1789, 0.833, 0.3226], ["Zn", 0.9378, 0.9323, 0.8333], ["Zn", 0.8721, 0.0726, 0.0539], ["O", 0.1314, 0.2443, 0.9333], ["Ho", 0.7399, 0.2885, 0.1087], ["Zn", 0.5248, 0.6711, 0.4309], ["O", 0.9489, 0.3245, 0.7002], ["Ho", 0.7905, 0.6056, 0.535], ["O", 0.7434, 0.8871, 0.5346], ["O", 0.6297, 0.0496, 0.4148], ["Zn", 0.2208, 0.7871, 0.0205], ["O", 0.2849, 0.4856, 0.2616], ["O", 0.2556, 0.9307, 0.944], ["Zn", 0.9097, 0.8143, 0.6434], ["O", 0.2103, 0.1859, 0.3309], ["Zn", 0.2758, 0.1077, 0.2013], ["Ho", 0.7961, 0.0727, 0.5299], ["O", 0.9764, 0.9593, 0.0039], ["O", 0.6993, 0.6311, 0.0716], ["O", 0.1262, 0.0799, 0.1374], ["O", 0.3969, 0.5701, 0.4495], ["Zn", 0.5834, 0.0339, 0.1016], ["Zn", 0.9373, 0.1771, 0.7698], ["O", 0.8503, 0.1981, 0.9234], ["O", 0.066, 0.9415, 0.3196], ["O", 0.7785, 0.9253, 0.822], ["O", 0.2669, 0.6831, 0.6174], ["O", 0.8836, 0.508, 0.3991], ["O", 0.3887, 0.3754, 0.6785], ["O", 0.3553, 0.7067, 0.0959], ["Ho", 0.0178, 0.1365, 0.3029], ["Zn", 0.1925, 0.3529, 0.3018], ["O", 0.7893, 0.246, 0.4279], ["O", 0.8718, 0.1699, 0.1792], ["O", 0.7641, 0.4295, 0.5806], ["O", 0.0166, 0.179, 0.4893], ["Zn", 0.4124, 0.3008, 0.5402], ["O", 0.4364, 0.1413, 0.5393], ["Zn", 0.064, 0.06, 0.6144], ["Zn", 0.171, 0.5287, 0.8987], ["Zn", 0.0344, 0.4596, 0.7196], ["Zn", 0.2505, 0.3216, 0.0401], ["O", 0.6198, 0.1648, 0.2047], ["Zn", 0.988, 0.2869, 0.9799], ["Zn", 0.1831, 0.2221, 0.4844], ["Ho", 0.7664, 0.344, 0.7373], ["O", 0.1284, 0.7908, 0.1505], ["O", 0.9999, 0.5345, 0.8582], ["O", 0.8682, 0.7169, 0.9275], ["O", 0.9229, 0.5757, 0.1665], ["O", 0.57, 0.0063, 0.748], ["O", 0.4851, 0.5468, 0.9188], ["O", 0.1935, 0.4697, 0.0423], ["Zn", 0.3526, 0.7998, 0.5291], ["O", 0.7754, 0.7113, 0.681], ["Ho", 0.1287, 0.0565, 0.9549], ["Zn", 0.0145, 0.6993, 0.8582], ["Ho", 0.2474, 0.2693, 0.7772], ["Zn", 0.5105, 0.1473, 0.6888], ["O", 0.5834, 0.7792, 0.3075], ["O", 0.0395, 0.0591, 0.7898], ["O", 0.511, 0.3253, 0.4007], ["Ho", 0.4915, 0.138, 0.3479], ["Zn", 0.7457, 0.6408, 0.8177], ["O", 0.0314, 0.8186, 0.7559], ["Ho", 0.6982, 0.0916, 0.8546], ["O", 0.6041, 0.2588, 0.7614], ["O", 0.6285, 0.7481, 0.8575], ["Ho", 0.7537, 0.628, 0.2472], ["O", 0.4098, 0.0138, 0.2353], ["O", 0.5182, 0.7963, 0.5416], ["O", 0.3265, 0.7871, 0.3564], ["Ho", 0.6343, 0.8432, 0.6903], ["Zn", 0.6172, 0.5118, 0.0062], ["O", 0.5289, 0.8735, 0.0429], ["Ho", 0.6849, 0.3912, 0.4026], ["O", 0.8649, 0.7721, 0.2578], ["O", 0.9348, 0.7163, 0.5119], ["Zn", 0.6184, 0.8866, 0.4291], ["O", 0.4051, 0.8217, 0.8013], ["O", 0.2723, 0.3644, 0.4663], ["Zn", 0.9269, 0.4303, 0.2376], ["O", 0.1833, 0.6922, 0.8943], ["Zn", 0.0123, 0.6952, 0.2155], ["Zn", 0.4008, 0.4325, 0.36], ["Zn", 0.2725, 0.627, 0.3576], ["O", 0.6599, 0.5815, 0.4111], ["Ho", 0.8738, 0.5435, 0.9947], ["O", 0.359, 0.1145, 0.7711], ["Zn", 0.2885, 0.5652, 0.1203], ["Ho", 0.9428, 0.3467, 0.4969], ["O", 0.7926, 0.1545, 0.6964], ["O", 0.7381, 0.4236, 0.231], ["O", 0.0298, 0.3356, 0.3151], ["Zn", 0.3168, 0.0574, 0.6175], ["O", 0.3624, 0.3068, 0.9158], ["O", 0.738, 0.4865, 0.8622], ["O", 0.1168, 0.6705, 0.3469], ["O", 0.3473, 0.2425, 0.1417], ["Zn", 0.0253, 0.5942, 0.4522]]}, "structure_after_r2scan": {"lattice_angstrom": [[11.363, -0.207, -0.029], [-0.207, 12.207, 0.006], [-0.029, 0.006, 11.737]], "sites_fractional": [["O", 0.0655, 0.5013, 0.5528], ["Zn", 0.474, 0.2446, 0.0409], ["O", 0.8922, 0.3813, 0.0594], ["O", 0.2668, 0.929, 0.6278], ["Ho", 0.223, 0.7992, 0.7565], ["O", 0.2014, 0.1629, 0.6406], ["Ho", 0.4455, 0.8323, 0.2151], ["O", 0.5317, 0.1056, 0.9808], ["Ho", 0.5253, 0.4045, 0.855], ["O", 0.612, 0.3487, 0.0283], ["O", 0.1866, 0.4427, 0.7629], ["O", 0.8624, 0.0538, 0.3523], ["Zn", 0.7222, 0.1297, 0.338], ["O", 0.7123, 0.977, 0.0803], ["Ho", 0.4215, 0.9737, 0.8982], ["O", 0.9964, 0.9502, 0.5455], ["Ho", 0.7198, 0.8111, 0.006], ["Ho", 0.4507, 0.7047, 0.9474], ["Ho", 0.9033, 0.879, 0.381], ["Ho", 0.2648, 0.5145, 0.602], ["Zn", 0.05, 0.9403, 0.1368], ["Zn", 0.1724, 0.8385, 0.3165], ["Zn", 0.9154, 0.9229, 0.8322], ["Zn", 0.8568, 0.0458, 0.0711], ["O", 0.1112, 0.2392, 0.9124], ["Ho", 0.7461, 0.2994, 0.1574], ["Zn", 0.5308, 0.6845, 0.4436], ["O", 0.9593, 0.3084, 0.6663], ["Ho", 0.8024, 0.5978, 0.5498], ["O", 0.772, 0.915, 0.5262], ["O", 0.601, 0.0578, 0.4364], ["Zn", 0.2188, 0.7677, 0.0258], ["O", 0.3106, 0.4822, 0.2561], ["O", 0.2422, 0.9031, 0.9359], ["Zn", 0.9018, 0.8244, 0.6221], ["O", 0.2542, 0.1695, 0.3434], ["Zn", 0.2846, 0.099, 0.1873], ["Ho", 0.8751, 0.0804, 0.5409], ["O", 0.9685, 0.9591, 0.993], ["O", 0.6904, 0.6328, 0.0841], ["O", 0.137, 0.0866, 0.1154], ["O", 0.3931, 0.583, 0.4554], ["Zn", 0.5738, 0.0455, 0.13], ["Zn", 0.988, 0.1952, 0.7725], ["O", 0.8449, 0.2081, 0.8737], ["O", 0.0649, 0.9561, 0.3046], ["O", 0.7459, 0.9276, 0.8389], ["O", 0.2587, 0.689, 0.6228], ["O", 0.8792, 0.5193, 0.3858], ["O", 0.4053, 0.4009, 0.6958], ["O", 0.347, 0.697, 0.1176], ["Ho", 0.0258, 0.1433, 0.2837], ["Zn", 0.2374, 0.3294, 0.2773], ["O", 0.7997, 0.2833, 0.3553], ["O", 0.901, 0.1782, 0.1394], ["O", 0.7777, 0.418, 0.5697], ["O", 0.0172, 0.1933, 0.4646], ["Zn", 0.4256, 0.3105, 0.5676], ["O", 0.4374, 0.1544, 0.558], ["Zn", 0.1214, 0.0148, 0.63], ["Zn", 0.1427, 0.5123, 0.9055], ["Zn", 0.0237, 0.452, 0.7092], ["Zn", 0.235, 0.3092, 0.0276], ["O", 0.608, 0.1785, 0.2263], ["Zn", 0.9586, 0.2554, 0.9943], ["Zn", 0.1892, 0.2191, 0.4906], ["Ho", 0.7734, 0.3288, 0.7318], ["O", 0.129, 0.8082, 0.1488], ["O", 0.9734, 0.5276, 0.8455], ["O", 0.8553, 0.7074, 0.926], ["O", 0.9325, 0.5724, 0.1494], ["O", 0.5369, 0.0116, 0.7409], ["O", 0.4542, 0.528, 0.9926], ["O", 0.1685, 0.4529, 0.0553], ["Zn", 0.3417, 0.8073, 0.5345], ["O", 0.7556, 0.7244, 0.6688], ["Ho", 0.1391, 0.052, 0.9275], ["Zn", 0.0033, 0.6898, 0.8521], ["Ho", 0.263, 0.278, 0.7779], ["Zn", 0.5932, 0.1068, 0.6019], ["O", 0.5917, 0.7898, 0.3182], ["O", 0.0226, 0.0447, 0.7717], ["O", 0.5092, 0.3259, 0.416], ["Ho", 0.4579, 0.152, 0.3599], ["Zn", 0.7391, 0.6407, 0.8037], ["O", 0.0174, 0.8142, 0.753], ["Ho", 0.6776, 0.1057, 0.847], ["O", 0.6055, 0.2641, 0.7868], ["O", 0.616, 0.7251, 0.8669], ["Ho", 0.7693, 0.6251, 0.2597], ["O", 0.4225, 0.0133, 0.2214], ["O", 0.516, 0.8087, 0.5511], ["O", 0.3257, 0.8012, 0.3639], ["Ho", 0.6041, 0.8396, 0.7189], ["Zn", 0.5851, 0.4979, 0.0953], ["O", 0.5136, 0.8521, 0.0351], ["Ho", 0.6803, 0.4072, 0.4073], ["O", 0.8652, 0.781, 0.2299], ["O", 0.9226, 0.7261, 0.487], ["Zn", 0.6223, 0.8973, 0.4452], ["O", 0.4151, 0.8124, 0.803], ["O", 0.2738, 0.3661, 0.4836], ["Zn", 0.0214, 0.4399, 0.1664], ["O", 0.1804, 0.6721, 0.8967], ["Zn", 0.0123, 0.7018, 0.1926], ["Zn", 0.4051, 0.4418, 0.3838], ["Zn", 0.2832, 0.6313, 0.333], ["O", 0.6634, 0.5907, 0.4302], ["Ho", 0.8351, 0.5351, 0.9881], ["O", 0.3036, 0.0975, 0.8325], ["Zn", 0.3198, 0.5321, 0.1002], ["Ho", 0.956, 0.3635, 0.4609], ["O", 0.7478, 0.1491, 0.6569], ["O", 0.6801, 0.4541, 0.2287], ["O", 0.0649, 0.3369, 0.2832], ["Zn", 0.3505, 0.0656, 0.6691], ["O", 0.3707, 0.3129, 0.9233], ["O", 0.7134, 0.4852, 0.8302], ["O", 0.1228, 0.6744, 0.3273], ["O", 0.338, 0.253, 0.1485], ["Zn", 0.0272, 0.6107, 0.4392]]}, "run_times": ["r²SCAN and HSE06 on the channel in our DFT code, 2 runs (3 to 12 atoms): 10 to 58 s each on 16 vCPUs (AMD EPYC).", "melt, quench and vibrations of the glass with PET-MAD, 6 runs (121 atoms): 2,553 to 4,402 s each on 4 vCPUs (AMD EPYC).", "r²SCAN relaxation of the glass in our DFT code, 6 runs (121 atoms): 184 to 1,174 s each on 16 vCPUs (AMD EPYC, Intel Xeon).", "levels of the glass in our DFT code, once with HSE06 and twice with dielectric-dependent PBE0, 6 runs (121 atoms): 358 to 782 s each on 16 vCPUs (AMD EPYC, Intel Xeon).", "melt and quench of the film with PET-MAD, 16 runs (155 atoms): 1,091 to 3,408 s each on 4 vCPUs (AMD EPYC, Intel Xeon).", "relaxation of the sheet on the film with PET-MAD and D3, 16 runs (191 atoms): 357 to 1,257 s each on 4 vCPUs (AMD EPYC).", "r²SCAN+rVV10 relaxation of the stack in our DFT code, 15 runs (191 atoms): 108 to 207 s each on 16 vCPUs (AMD EPYC, Intel Xeon).", "r²SCAN+rVV10 relaxation of the stack in our DFT code, with no result as it stopped with an error, 2 runs: 289 to 311 s each on 16 vCPUs (AMD EPYC)."]}